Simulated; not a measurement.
{"formula": "TlHg2TcF6", "space_group": "P2_1/m", "property": "orbital make-up of the electronic states", "method": {"name": "r²SCAN+rVV10, with Löwdin's projections of the states", "program": "our DFT code", "known_error": "In our tests on 61 crystals, our DFT code and VASP agreed within 0.05 eV on a centre and 1 point on a share nine times in ten, but another choice of orbitals often changes a share by 10 to 60% of itself, and typically moves a centre by 0.1 eV, or by 0.3 for an early metal's d and 0.7 for a metal's p."}, "notes": ["Our DFT code projects the states on free atoms' orbitals, made orthogonal by Löwdin's method, and our own script averages over energy, so counts and shares are approximate.", "A shell's centre is the mean energy of the middle 80% of its filled states, over all its element's atoms, and its marks are the means around their 10% and 90% points. Its count includes its share of the bonds, so a formally empty shell has one too.", "What a shell has below the lowest energy that is counted, as in the 2s bands of N, O and F, is left out, so its count can be short.", "Energies are from the valence-band top, and states are counted down to −12 eV, or −17 for Tl 6s and Hg 5d. A shell may have gaps between its marks, so its centre is a mean and needn't be a level. Weight in a distant band can pull a mark far out, and the centre too.", "The shares of the highest filled and the lowest empty state are means over any states that are degenerate with them. Those within 0.3 eV can differ, since a flatter band nearby can outweigh that state.", "These states are calculated without spin–orbit coupling, which would split Hg 5d and Tl 6p.", "The remaining notes are on the crystal's structure and ground state.", "Without a U, the gap in r²SCAN+rVV10 of a compound with moments on an open d shell can be several times too narrow.", "r²SCAN+rVV10 can choose the wrong magnetic order, or give one to a crystal that really has none."], "caution": "Some of these results are doubtful; see the notes after them.", "values": {"filled_shells": {"Tl 6s": {"electrons_per_atom": 1.9, "centre_eV": -3.48, "lower_mark_eV": -6.9, "upper_mark_eV": -1.6}, "Tl 6p": {"electrons_per_atom": 0.6, "centre_eV": -4.17, "lower_mark_eV": -6.5, "upper_mark_eV": -1.3}, "Hg 5d": {"electrons_per_atom": 10.0, "centre_eV": -6.12, "lower_mark_eV": -7.3, "upper_mark_eV": -5.1}, "Tc 4d": {"electrons_per_atom": 4.5, "centre_eV": -3.62, "lower_mark_eV": -6.9, "upper_mark_eV": -0.4}, "F 2p": {"electrons_per_atom": 5.6, "centre_eV": -4.53, "lower_mark_eV": -6.5, "upper_mark_eV": -3.0}}, "shares_within_0.3_eV_of_the_valence_band_top_percent": {"Tc 4d": 29, "F 2p": 22, "Tl 6p": 3, "Hg 5d": 2, "Tl 6s": 1, "the rest": 43}, "shares_within_0.3_eV_of_the_conduction_band_bottom_percent": {"F 2p": 12, "Tc 4d": 9, "Tl 6p": 3, "Hg 5d": 3, "the rest": 72}, "shares_of_the_highest_filled_state_percent": {"F 2p": 9, "Tl 6p": 5, "Tc 4d": 4, "Hg 5d": 3, "Tl 6s": 1, "the rest": 78}, "shares_of_the_lowest_empty_state_percent": {"F 2p": 16, "Tc 4d": 12, "Tl 6p": 3, "Hg 5d": 3, "Tl 6s": 1, "the rest": 65}}, "structure": {"cell": {"a": 5.209, "b": 9.161, "c": 8.227, "beta": 91.62}, "sites": [["Tl", "2e", 0.2456, 0.25, 0.2904], ["Hg", "4f", 0.2468, 0.0279, 0.9601], ["Tc", "2e", 0.7116, 0.25, 0.6725], ["F", "2e", 0.0327, 0.25, 0.7975], ["F", "2e", 0.376, 0.25, 0.567], ["F", "2e", 0.5472, 0.25, 0.8836], ["F", "2e", 0.8509, 0.25, 0.4557], ["F", "4f", 0.2894, 0.5387, 0.3239]], "relaxed_in": "r²SCAN+rVV10", "starting_structure": "a calculated one from the Alexandria database"}, "ground_state": {"method": "r²SCAN+rVV10", "program": "our DFT code", "energy_above_hull_meV_per_atom": 67, "magnetic_order": "antiferromagnetic"}, "notes_on_the_results": {"notes": ["The rest of the states lies in shells that aren't named, such as most elements' outer s, or in no orbital, as between the atoms. At the valence-band top and conduction-band bottom it is so large that the named shells are a poor description. Most metals' empty p shells aren't projected on, so their neighbours' counts and shares take in part of that weight.", "The remaining notes are on the crystal's structure and ground state.", "The crystal's relaxation began in space group Pmmn with 20 atoms in the primitive cell, and didn't keep that symmetry.", "The ground state's band edges weren't searched for again with spin–orbit coupling, so its gap with that may be too wide."]}, "run_times": {"this_property": ["Our DFT code, r²SCAN+rVV10 single point with density of states (40 atoms, 48 k-points, 252-point k-mesh for the density of states, spin-polarised): 17 min on 16 vCPUs (Intel Xeon)."]}}